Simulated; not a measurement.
{"material": "amorphous SiO₂/largely crystalline HfO₂ with an oxide layer of 75% B and 25% Lu", "family": "dipole layers between amorphous silica and largely crystalline hafnia", "design": {"dopant": "Lu", "codopant": "B", "share": 75}, "added_cations_1e14_per_cm2": {"B": 5.44, "Lu": 1.81}, "method": "Learned potentials made this structure. NEP89 quenched the two films, and PET-MAD relaxed them, and then, with every mass set to 25 u, melted the middle of the stack at 5000 K, held it at 3200 K for 4.5 ps, cooled it to 1400 K in 9 ps and then to 100 K, and relaxed it. r²SCAN at 500 eV (PAW, Γ point, dipole correction) then relaxed it for up to 12 steps, towards 0.12 eV/Å. Atoms tagged 0 stayed where the potentials put them, and those tagged 2 moved as one body. The undoped stacks' and crystalline oxides' values were calculated beforehand in the DFT code, with the same PAW files. A threshold shift is the vacuum step of a blank, which is the same stack with a layer of HfO₂, less this stack's.", "check_against_measurements": "This method missed its check: for six elements, differences between mean shifts were 0.32 V off, where 0.25 was allowed and predicting no change gives 0.44. That supports a large change's direction, and not its size. The other quantities are unchecked. No measured shift was compared for B. No measured shift was compared for Lu.", "limits": "There is no silicon channel, gate metal or fixed charge, and the layer was put at the interface by hand. The potentials have no explicit long-range electrostatics. PET-MAD's energies favour large dipoles more than r²SCAN's do, so it probably exaggerates differences between layers. The slab's free faces can set its gap. The melt's height is fixed by an assumed volume for each oxide, which the added thickness mostly repeats.", "note": "This is one small glass. Its step scatters from glass to glass by 0.6 to 1.2 V, depending on the layer, so only the mean of many is a prediction. A state's shares are as the DFT code divides it among the atoms, and another division would give other shares.", "zero_of_the_shifts": "The blank only adds HfO₂ to HfO₂, which should shift nothing, yet its vacuum step lies 0.26 ± 0.05 V from that of the stack with no layer, for an unknown cause. So the zero of these shifts is unsure by about that much, and those from the blank were mostly more negative than the measured ones. This layer's mean shift is negative from the blank and positive from the stack with no layer, so the calculation doesn't show which way it moves a threshold.", "threshold_shift_of_all_cells_V": {"mean": -0.133, "standard_error": 0.079, "cells": 128, "mean_from_the_stack_with_no_layer": 0.132}, "r2SCAN": {"vacuum_step_hafnia_less_silica_eV": -1.169, "slab_gap_eV": 4.184, "highest_filled_state_shares": {"Si": 0.01, "O": 0.94, "Hf": 0.03, "Lu": 0.0, "B": 0.01}, "lowest_empty_state_shares": {"Si": 0.0, "O": 0.4, "Hf": 0.6, "Lu": 0.0, "B": 0.0}, "threshold_shift_V": -0.853, "largest_force_left_eV_per_angstrom": 0.098, "dopants": {"B": {"effective_coordination_number": 2.8, "oxygen_bond_angstrom": 1.349, "share_of_its_oxygens_on_Si": 0.35, "share_of_its_oxygens_on_Hf": 0.65}, "Lu": {"effective_coordination_number": 4.7, "oxygen_bond_angstrom": 2.164, "share_of_its_oxygens_on_Si": 0.64, "share_of_its_oxygens_on_Hf": 0.36}}, "Si_O_Si_bridges": 41, "oxygens_on_one_Si": 14, "O_O_bonds": 0}, "structure_from_the_learned_potentials": {"cell_angstrom": [10.5, 10.5, 29.0], "elements": "Si O O Si O O Si O O O O O O O O O O O Si Si O Si O O O O Si Si O O Si O O Si Si O Si O Si Si O O O O Si Si O O O O O O O Si Si O O O Si Si Si O O Si O O O Si O O O Si O Hf Hf O Hf O O O Hf O O Hf O O O O O O Hf Hf Hf O O O O Hf O Hf Hf O O Hf Hf O O Hf O Hf Hf O Hf O Hf O Hf O O O O O Hf O O Hf O O O Hf O O O O O O O O O O O Hf O Hf O O Lu O B O O B O O O O O O B B B O B Lu", "tags": "11011001011100100110111101100100010001010000011110010010001101101000101011122212211221222112121122221112122112222112111122112212112121122122111211111111111111111111", "positions_angstrom": [[4.092, 9.882, 12.733], [3.397, 6.847, 9.901], [6.627, 9.704, 5.588], [9.717, 0.983, 11.346], [7.86, 6.132, 12.367], [6.718, 4.893, 7.782], [4.509, 2.993, 8.495], [5.87, 2.964, 9.383], [7.6, 8.615, 7.879], [0.387, 0.872, 12.461], [5.406, 5.751, 11.43], [7.097, 9.719, 10.218], [5.556, 5.339, 5.444], [1.045, 4.351, 6.105], [3.938, 9.536, 9.91], [8.348, 3.036, 8.445], [1.243, 9.675, 5.719], [7.606, 4.674, 10.375], [10.283, 5.988, 15.383], [0.204, 8.68, 6.495], [3.62, 8.425, 12.082], [7.124, 10.008, 11.835], [3.045, 0.486, 12.196], [9.333, 7.149, 16.014], [4.457, 6.346, 7.564], [8.228, 0.726, 11.951], [3.064, 8.305, 10.553], [7.862, 9.688, 6.664], [9.864, 2.401, 6.408], [9.803, 4.459, 15.868], [4.021, 10.445, 8.604], [7.293, 3.114, 5.996], [2.915, 6.08, 5.471], [0.69, 3.242, 10.105], [3.371, 5.82, 8.627], [4.822, 3.277, 6.915], [7.117, 3.914, 9.025], [10.135, 10.494, 10.122], [1.555, 5.878, 6.361], [6.974, 6.036, 11.062], [3.652, 4.265, 9.044], [3.831, 10.454, 5.484], [1.917, 5.953, 7.942], [3.85, 1.557, 8.694], [6.113, 4.17, 6.443], [1.87, 1.6, 12.338], [6.867, 7.146, 9.932], [9.878, 6.164, 13.82], [5.607, 10.342, 12.316], [1.891, 1.73, 6.337], [5.171, 9.845, 7.623], [1.854, 2.386, 10.876], [8.015, 0.734, 7.153], [0.844, 2.901, 6.841], [6.525, 2.29, 16.102], [9.223, 9.119, 5.986], [2.683, 10.059, 7.769], [0.941, 3.118, 8.455], [0.09, 9.003, 9.686], [7.734, 8.435, 9.478], [2.395, 0.167, 6.282], [8.793, 3.473, 13.909], [7.673, 8.711, 12.584], [8.362, 2.306, 6.974], [1.455, 8.552, 10.436], [4.749, 7.971, 5.565], [0.517, 7.113, 6.103], [4.431, 6.442, 5.95], [9.262, 8.093, 9.966], [0.293, 8.938, 8.102], [9.776, 2.511, 10.738], [5.069, 9.499, 6.024], [2.104, 2.512, 13.608], [6.421, 2.128, 19.443], [8.056, 7.577, 14.177], [3.751, 9.098, 21.736], [4.868, 7.349, 22.025], [6.233, 0.346, 23.497], [1.899, 0.412, 18.733], [3.749, 5.603, 21.737], [4.866, 0.348, 22.022], [2.408, 7.474, 19.467], [10.096, 0.266, 19.86], [7.532, 9.092, 23.126], [3.751, 2.1, 21.735], [10.378, 7.451, 19.88], [9.001, 5.595, 21.737], [6.277, 2.092, 21.539], [8.676, 0.342, 23.548], [3.658, 5.492, 15.655], [9.126, 7.434, 18.179], [2.283, 9.096, 23.13], [1.398, 5.767, 19.43], [3.427, 3.85, 23.549], [9.432, 0.395, 16.024], [5.097, 3.793, 19.841], [8.676, 3.841, 23.547], [4.865, 3.851, 22.023], [8.68, 7.344, 23.554], [7.528, 2.092, 23.123], [0.684, 0.314, 16.877], [0.266, 8.997, 17.723], [5.293, 5.559, 17.745], [2.28, 2.098, 23.125], [5.107, 7.082, 16.326], [0.984, 3.849, 23.499], [9.002, 9.092, 21.736], [1.282, 9.04, 19.457], [6.36, 6.888, 14.836], [10.12, 7.344, 22.028], [10.116, 3.844, 22.024], [1.031, 9.087, 21.546], [7.531, 5.593, 23.126], [2.117, 10.218, 15.697], [6.316, 8.879, 19.378], [3.432, 7.351, 23.556], [1.183, 2.248, 19.398], [8.0, 5.707, 17.824], [3.538, 8.325, 16.142], [5.496, 0.302, 19.791], [6.279, 9.09, 21.542], [6.239, 7.344, 23.499], [3.961, 4.008, 18.036], [2.424, 3.824, 19.44], [6.234, 3.847, 23.497], [2.28, 5.599, 23.129], [8.176, 1.324, 18.966], [1.027, 2.092, 21.541], [7.648, 3.845, 19.407], [9.194, 4.031, 18.077], [6.278, 5.594, 21.541], [6.085, 8.293, 17.516], [1.028, 5.592, 21.543], [10.326, 3.796, 19.858], [8.341, 9.484, 18.772], [3.426, 0.35, 23.547], [9.0, 2.091, 21.733], [10.429, 5.714, 18.092], [0.989, 7.343, 23.504], [0.985, 0.348, 23.498], [5.763, 2.571, 17.556], [6.55, 5.651, 19.356], [5.193, 7.303, 19.958], [10.116, 0.343, 22.024], [0.161, 2.285, 17.705], [7.97, 3.19, 16.233], [9.452, 4.651, 12.254], [3.759, 4.705, 12.982], [8.825, 3.661, 15.205], [3.094, 2.887, 16.758], [4.019, 9.734, 14.33], [8.862, 0.18, 19.182], [7.702, 7.308, 19.658], [2.545, 5.574, 17.667], [5.574, 2.782, 14.94], [7.96, 9.273, 15.165], [0.451, 4.694, 10.728], [7.047, 0.768, 16.006], [4.568, 5.242, 12.241], [3.198, 9.416, 15.405], [8.155, 10.478, 15.723], [1.362, 6.115, 15.632], [2.489, 5.768, 16.311], [3.583, 3.378, 14.766]]}, "structure_after_r2SCAN": {"cell_angstrom": [10.5, 10.5, 29.0], "elements": "Si O O Si O O Si O O O O O O O O O O O Si Si O Si O O O O Si Si O O Si O O Si Si O Si O Si Si O O O O Si Si O O O O O O O Si Si O O O Si Si Si O O Si O O O Si O O O Si O Hf Hf O Hf O O O Hf O O Hf O O O O O O Hf Hf Hf O O O O Hf O Hf Hf O O Hf Hf O O Hf O Hf Hf O Hf O Hf O Hf O O O O O Hf O O Hf O O O Hf O O O O O O O O O O O Hf O Hf O O Lu O B O O B O O O O O O B B B O B Lu", "tags": "11011001011100100110111101100100010001010000011110010010001101101000101011122212211221222112121122221112122112222112111122112212112121122122111211111111111111111111", "positions_angstrom": [[4.197, 9.863, 12.667], [3.405, 6.829, 9.91], [6.627, 9.704, 5.588], [9.777, 0.992, 11.34], [7.92, 6.149, 12.313], [6.718, 4.893, 7.782], [4.509, 2.993, 8.495], [5.865, 2.98, 9.396], [7.6, 8.615, 7.879], [0.456, 0.838, 12.436], [5.45, 5.675, 11.371], [7.178, 9.777, 10.16], [5.556, 5.339, 5.444], [1.045, 4.351, 6.105], [3.94, 9.517, 9.892], [8.348, 3.036, 8.445], [1.243, 9.675, 5.719], [7.654, 4.703, 10.334], [10.509, 5.99, 15.219], [0.204, 8.68, 6.495], [3.68, 8.401, 12.06], [7.204, 10.038, 11.779], [3.11, 0.439, 12.16], [9.595, 7.157, 15.877], [4.457, 6.346, 7.564], [8.292, 0.755, 11.944], [3.078, 8.292, 10.551], [7.862, 9.688, 6.664], [9.864, 2.401, 6.408], [10.009, 4.472, 15.708], [4.021, 10.445, 8.604], [7.293, 3.114, 5.996], [2.915, 6.08, 5.471], [0.765, 3.227, 10.095], [3.371, 5.82, 8.627], [4.822, 3.277, 6.915], [7.117, 3.914, 9.025], [10.165, 10.493, 10.112], [1.555, 5.878, 6.361], [7.002, 6.046, 11.036], [3.652, 4.265, 9.044], [3.831, 10.454, 5.484], [1.917, 5.953, 7.942], [3.85, 1.557, 8.694], [6.113, 4.17, 6.443], [1.938, 1.552, 12.314], [6.857, 7.183, 9.938], [10.036, 6.178, 13.67], [5.678, 10.364, 12.211], [1.891, 1.73, 6.337], [5.171, 9.845, 7.623], [1.918, 2.353, 10.86], [8.015, 0.734, 7.153], [0.844, 2.901, 6.841], [6.76, 2.285, 15.904], [9.223, 9.119, 5.986], [2.683, 10.059, 7.769], [0.941, 3.118, 8.455], [0.107, 8.996, 9.687], [7.758, 8.446, 9.47], [2.395, 0.167, 6.282], [8.999, 3.456, 13.765], [7.753, 8.72, 12.485], [8.362, 2.306, 6.974], [1.468, 8.537, 10.443], [4.749, 7.971, 5.565], [0.517, 7.113, 6.103], [4.431, 6.442, 5.95], [9.283, 8.076, 9.957], [0.293, 8.938, 8.102], [9.851, 2.522, 10.735], [5.069, 9.499, 6.024], [2.197, 2.434, 13.598], [6.686, 2.12, 19.249], [8.267, 7.578, 14.044], [4.034, 9.084, 21.537], [5.152, 7.336, 21.826], [6.517, 0.333, 23.298], [2.165, 0.411, 18.559], [4.033, 5.59, 21.538], [5.149, 0.335, 21.824], [2.682, 7.466, 19.241], [10.35, 0.268, 19.66], [7.815, 9.078, 22.927], [4.034, 2.087, 21.536], [10.666, 7.442, 19.69], [9.285, 5.582, 21.538], [6.561, 2.079, 21.34], [8.959, 0.329, 23.349], [3.9, 5.433, 15.432], [9.394, 7.442, 18.018], [2.566, 9.083, 22.931], [1.671, 5.761, 19.22], [3.71, 3.837, 23.35], [9.683, 0.446, 15.811], [5.352, 3.767, 19.641], [8.959, 3.827, 23.348], [5.149, 3.838, 21.824], [8.964, 7.331, 23.355], [7.812, 2.078, 22.924], [0.911, 0.328, 16.693], [0.504, 9.018, 17.554], [5.542, 5.529, 17.566], [2.564, 2.085, 22.926], [5.327, 7.041, 16.179], [1.268, 3.836, 23.3], [9.286, 9.078, 21.537], [1.565, 9.035, 19.261], [6.622, 6.841, 14.744], [10.403, 7.33, 21.829], [10.399, 3.83, 21.825], [1.315, 9.074, 21.347], [7.814, 5.58, 22.927], [2.323, 10.148, 15.547], [6.573, 8.877, 19.181], [3.716, 7.338, 23.357], [1.456, 2.245, 19.206], [8.259, 5.707, 17.672], [3.712, 8.23, 16.004], [5.753, 0.298, 19.607], [6.562, 9.077, 21.343], [6.522, 7.331, 23.3], [4.219, 3.977, 17.838], [2.693, 3.819, 19.242], [6.518, 3.834, 23.298], [2.564, 5.586, 22.93], [8.437, 1.326, 18.742], [1.311, 2.079, 21.342], [7.902, 3.833, 19.234], [9.45, 4.021, 17.914], [6.562, 5.581, 21.342], [6.299, 8.286, 17.329], [1.312, 5.579, 21.344], [10.598, 3.789, 19.672], [8.594, 9.483, 18.586], [3.71, 0.337, 23.348], [9.284, 2.078, 21.534], [10.691, 5.704, 17.903], [1.272, 7.33, 23.305], [1.268, 0.335, 23.299], [6.004, 2.543, 17.359], [6.811, 5.651, 19.171], [5.456, 7.294, 19.759], [10.4, 0.33, 21.825], [0.417, 2.296, 17.527], [8.188, 3.191, 16.075], [9.531, 4.677, 12.128], [3.638, 4.643, 12.741], [9.042, 3.659, 15.059], [3.33, 2.841, 16.578], [4.256, 9.699, 14.258], [9.12, 0.182, 18.983], [7.958, 7.316, 19.485], [2.784, 5.549, 17.439], [5.814, 2.788, 14.737], [8.245, 9.267, 15.025], [0.569, 4.702, 10.663], [7.286, 0.769, 15.78], [4.505, 5.19, 12.071], [3.402, 9.343, 15.292], [8.413, 10.498, 15.531], [1.6, 6.059, 15.389], [2.726, 5.729, 16.082], [3.791, 3.335, 14.59]]}, "run_times": ["melt and quench of 2 cells with the learned potential PET-MAD, 64 runs (164 atoms): 1,990 to 3,538 s each on 4 vCPUs (AMD EPYC, Intel Xeon).", "r²SCAN relaxation, 128 runs (164 atoms): 103 to 1,039 s each on 16 vCPUs (AMD EPYC, Intel Xeon).", "HSE06 single point, 4 runs (164 atoms): 439 to 869 s each on 16 vCPUs (AMD EPYC, Intel Xeon)."]}